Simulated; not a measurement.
{"material": "amorphous Sb₃₇Ge₃₂Te₃₁", "family": "selector and phase-change alloys", "design": {"base": "Ge", "second": "Sb", "second_percent": 37, "third": "Te", "third_percent": 31, "fourth": null, "fourth_percent": 0}, "nominal_atomic_percent": {"Ge": 32.0, "Sb": 37.0, "Te": 31.0}, "method": "One cell of this glass, which learned potentials quenched from the melt and DFT then relaxed. One cell's values scatter about the glass's. The melts were cooled under a load, which was chosen to bring six trial glasses near their measured densities. So fast a quench leaves more disorder than a real glass has, and the composition may really crystallise or unmix. The cells were relaxed in r²SCAN+rVV10 at one k-point, without spin, first by VASP and then more tightly by our DFT code, which moved this cell's atoms by up to 0.24 Å. The density, the neighbours, the spectrum and HSE06's levels are our DFT code's, of the cells as it left them. The moduli, the formation energy and any dielectric constant are VASP's, of the cells as VASP had left them. A cell counts as relaxed if no force is over 0.15 eV/Å. A learned potential proposes how the ions follow a strain or a field, and directions in which it slides are pinned. That can leave one cell's modulus a fifth too high. The moduli are Voigt's averages, an upper bound. Neighbours are counted within 0.4 Å of the sum of their covalent radii but not across four-membered rings, and their means are over the atoms. The mean bond length averages each kind of bond's median. The formation energy is from the elements' crystals and molecules, whose runs had their own cutoff and k-meshes, with no correction. The electrons' responses are plain r²SCAN's. The spectrum is our DFT code's, of independent electrons on a 2×2×2 mesh, with the empty bands raised by HSE06's shift. Tauc's line is fitted where α is 100,000 to 400,000 per cm. The index is at 1550 nm, from that spectrum alone. The index leaves out the defects' absorption, below the Tauc gap or under 0.25 eV in r²SCAN. A nearly gapless cell's index can be a fifth from the others'. In plain r²SCAN this cell's gap is 0.33 eV at Γ, but 0.04 eV on the spectrum's mesh, so a gap at Γ overstates its band gap.", "check_against_measurements": {"summary": "Against measurements on chalcogenide films and glasses, this method's mean error, and its root-mean-square error in a change, were: density 3% low and 4% (32 cases, and 1 with no value); Young's modulus 14% low and 20% (32 cases); index 7% high and 11% (18 cases); dielectric constant κ 4% high and 24% (8 cases, and 2 with no value); Tauc gap 22% low and 29% (27 cases). Over amorphous materials of all sorts, they were 1% high and 2% for 50 bond lengths, and 1% high and 13% for 53 coordination numbers. Between like materials the Tauc gap did no better than predicting no change. There were too few cases to judge dielectric constant κ. No formation energy or thermal conductivity was compared. The check didn't have our DFT code's relaxation, spectra and levels, so the errors with those are untested.", "properties": {"density": {"bar": "met", "least_change_taken_as_resolved": "10%"}, "Young's modulus": {"bar": "missed, with an error in a change of 20%, against a bar of 13% and 44% for predicting no change", "least_change_taken_as_resolved": "22%"}, "refractive index": {"bar": "missed, with an error in a change of 11%, against a bar of 3.5% and 22% for predicting no change", "least_change_taken_as_resolved": "13%"}, "mean bond length": {"bar": "missed, with an error in a change of 2.7% among films, against a bar of 2% and 22% for predicting no change", "least_change_taken_as_resolved": "4%"}, "mean coordination number": {"bar": "missed, with an error in a change of 13% (15% among films), against a bar of 10% and 69% for predicting no change", "least_change_taken_as_resolved": "17%"}}, "failed": {"Tauc gap, between like materials": "an error in a change of 29%, against a bar of 9% and 24% for predicting no change"}}, "atoms_in_the_cell": {"Ge": 33, "Sb": 38, "Te": 32}, "density_g_per_cm3": 5.721, "youngs_modulus_gpa": null, "mean_coordination": 3.107, "mean_bond_length_angstrom": 2.724, "formation_energy_ev_per_atom": 0.087, "refractive_index": 5.017, "tauc_gap_ev": 0.478, "bulk_modulus_gpa": null, "shear_modulus_gpa": null, "hse06_gap_between_levels_at_gamma_ev": 0.482, "failures": ["It gave no response to a field. As VASP had left it, its gap in r²SCAN is under 0.25 eV, which is too narrow for a finite field."], "structure_from_the_learned_potential": {"cubic_cell_side_angstrom": 14.703, "positions_angstrom": {"Ge": [[4.238, 7.934, 8.232], [12.95, 8.751, 11.801], [12.098, 11.184, 4.067], [5.276, 9.981, 7.348], [2.869, 2.388, 12.251], [6.926, 13.605, 5.218], [13.286, 12.919, 14.135], [1.317, 1.178, 8.73], [8.634, 6.789, 1.402], [13.637, 0.573, 0.111], [10.956, 9.406, 13.148], [5.465, 7.09, 3.231], [0.213, 10.115, 12.417], [2.068, 8.106, 9.42], [1.211, 1.163, 13.786], [8.654, 4.058, 13.143], [3.809, 13.632, 11.632], [9.087, 12.187, 8.205], [3.648, 11.417, 10.567], [10.424, 7.313, 14.482], [9.103, 13.923, 2.494], [3.886, 10.322, 0.505], [14.144, 9.238, 6.435], [11.531, 1.847, 0.473], [5.489, 5.003, 0.08], [8.995, 9.939, 7.247], [6.558, 11.461, 4.015], [7.25, 7.425, 4.891], [13.334, 5.43, 4.956], [7.09, 9.72, 5.687], [2.345, 12.206, 0.06], [5.123, 4.886, 10.609], [1.745, 13.625, 12.88]], "Sb": [[10.135, 2.903, 5.691], [2.408, 1.717, 1.414], [0.66, 14.178, 6.764], [9.361, 13.997, 6.314], [14.512, 9.21, 0.291], [11.29, 13.83, 4.166], [10.908, 11.703, 10.111], [1.928, 12.054, 8.628], [11.591, 5.504, 10.732], [11.142, 5.447, 6.621], [8.916, 10.169, 11.547], [11.352, 3.568, 2.514], [5.058, 14.064, 7.071], [1.7, 6.216, 2.523], [0.124, 9.884, 8.91], [8.973, 8.206, 9.361], [1.188, 3.111, 6.877], [7.2, 5.916, 7.009], [6.879, 2.943, 11.423], [10.862, 11.809, 14.466], [6.949, 13.423, 9.275], [3.998, 11.094, 3.11], [2.682, 9.219, 11.78], [4.362, 5.956, 6.484], [14.074, 3.077, 3.497], [3.657, 4.127, 8.496], [3.779, 1.125, 9.977], [12.441, 5.545, 0.557], [7.439, 3.774, 5.125], [3.528, 11.65, 6.341], [5.778, 13.571, 13.49], [0.107, 11.888, 1.402], [6.074, 10.782, 9.738], [14.312, 12.61, 11.708], [12.049, 0.628, 9.056], [0.118, 0.323, 2.481], [9.148, 1.962, 8.27], [1.363, 5.534, 9.775]], "Te": [[4.173, 13.734, 1.212], [13.423, 1.672, 5.991], [2.964, 5.082, 12.196], [2.904, 1.568, 5.342], [11.627, 9.937, 1.747], [4.414, 4.74, 2.592], [11.153, 3.151, 12.88], [3.511, 8.511, 4.216], [5.82, 10.721, 13.457], [14.27, 1.437, 10.659], [12.753, 4.123, 8.569], [13.312, 7.119, 2.881], [11.433, 9.444, 6.019], [5.772, 7.445, 10.368], [10.652, 14.212, 11.306], [0.793, 4.172, 0.74], [2.515, 7.926, 0.223], [0.03, 10.912, 4.507], [13.93, 6.399, 12.363], [8.854, 4.436, 9.638], [9.413, 0.359, 0.151], [5.087, 2.286, 13.808], [12.932, 12.943, 7.751], [6.381, 8.073, 1.01], [7.971, 4.159, 1.064], [8.074, 11.573, 1.94], [8.774, 6.596, 12.55], [11.918, 8.078, 9.344], [9.565, 7.053, 3.808], [7.101, 0.69, 3.358], [0.449, 6.782, 6.334], [6.451, 2.236, 7.286]]}}, "structure_relaxed_by_dft": {"cubic_cell_side_angstrom": 14.773, "positions_angstrom": {"Ge": [[4.173, 8.048, 8.187], [12.984, 8.823, 11.878], [12.166, 11.191, 4.128], [5.143, 10.092, 7.229], [2.859, 2.383, 12.432], [6.933, 13.645, 5.214], [13.411, 12.895, 14.182], [1.272, 1.148, 8.88], [8.771, 6.913, 1.259], [13.761, 0.521, 0.07], [10.888, 9.43, 13.166], [5.511, 7.197, 3.163], [0.258, 10.129, 12.454], [2.049, 8.269, 9.456], [1.328, 1.014, 13.979], [8.559, 4.148, 13.14], [3.907, 13.674, 11.672], [9.02, 12.347, 8.201], [3.723, 11.457, 10.598], [10.563, 7.146, 14.259], [9.206, 13.97, 2.525], [4.149, 10.326, 0.518], [14.125, 9.03, 6.41], [11.669, 1.898, 0.389], [5.411, 5.077, 14.67], [8.879, 10.134, 7.195], [6.562, 11.538, 3.979], [7.278, 7.493, 4.848], [13.582, 5.276, 5.289], [6.994, 9.785, 5.643], [2.471, 12.158, 0.059], [4.996, 5.004, 10.717], [1.858, 13.584, 12.959]], "Sb": [[10.156, 2.973, 5.774], [2.521, 1.387, 1.595], [0.611, 14.206, 6.856], [9.359, 14.108, 6.276], [14.635, 9.206, 0.284], [11.354, 13.836, 4.197], [10.845, 11.745, 10.077], [1.954, 12.145, 8.745], [11.622, 5.632, 10.854], [11.201, 5.489, 6.753], [8.92, 10.139, 11.455], [11.642, 3.492, 2.554], [5.033, 14.134, 7.034], [1.817, 6.303, 2.602], [0.116, 9.999, 8.815], [9.099, 8.283, 9.221], [1.26, 3.063, 6.944], [7.239, 6.027, 7.029], [6.747, 3.01, 11.468], [10.979, 11.776, 14.54], [6.904, 13.545, 9.307], [4.002, 11.272, 3.137], [2.759, 9.272, 11.854], [4.399, 6.033, 6.47], [14.317, 2.946, 3.587], [3.643, 4.27, 8.516], [3.711, 1.127, 10.123], [12.915, 5.573, 0.963], [7.496, 3.896, 5.126], [3.343, 11.788, 6.312], [6.038, 13.69, 13.287], [0.194, 11.864, 1.401], [6.086, 10.856, 9.576], [14.471, 12.637, 11.755], [11.988, 0.626, 9.335], [0.008, 0.219, 2.504], [9.026, 1.923, 8.251], [1.249, 5.732, 9.457]], "Te": [[4.209, 13.821, 1.209], [13.505, 1.646, 6.103], [2.791, 5.037, 12.233], [2.847, 1.453, 5.353], [11.731, 9.932, 1.767], [4.436, 4.818, 2.492], [11.019, 3.115, 12.881], [3.569, 8.6, 4.213], [6.153, 10.976, 13.402], [14.289, 1.385, 10.826], [12.701, 4.103, 8.732], [13.517, 7.152, 3.288], [11.262, 9.652, 6.133], [5.77, 7.519, 10.294], [10.578, 14.138, 11.487], [0.788, 4.288, 0.813], [2.523, 8.005, 0.352], [0.029, 11.022, 4.697], [13.919, 6.405, 12.376], [8.727, 4.342, 9.714], [9.518, 0.413, 0.228], [5.023, 2.368, 14.047], [12.979, 13.12, 7.977], [6.51, 8.27, 1.016], [7.92, 4.291, 0.952], [8.342, 11.526, 2.11], [8.573, 6.67, 12.523], [12.038, 8.149, 9.391], [9.579, 7.025, 3.749], [7.208, 0.67, 3.34], [0.796, 6.664, 6.51], [6.383, 2.258, 7.183]]}}, "structure_as_vasp_had_left_it": {"cubic_cell_side_angstrom": 14.778, "positions_angstrom": {"Ge": [[4.166, 8.027, 8.216], [12.965, 8.838, 11.872], [12.154, 11.195, 4.137], [5.119, 10.088, 7.252], [2.866, 2.372, 12.428], [6.912, 13.643, 5.253], [13.395, 12.928, 14.169], [1.3, 1.156, 8.848], [8.73, 6.935, 1.305], [13.76, 0.525, 0.093], [10.88, 9.483, 13.171], [5.483, 7.189, 3.183], [0.233, 10.155, 12.463], [2.032, 8.197, 9.479], [1.333, 1.035, 14.018], [8.653, 4.138, 13.175], [3.895, 13.667, 11.679], [9.012, 12.352, 8.241], [3.668, 11.461, 10.589], [10.584, 7.283, 14.427], [9.166, 13.972, 2.538], [4.089, 10.376, 0.562], [14.14, 8.992, 6.337], [11.642, 1.84, 0.456], [5.43, 5.061, 14.699], [8.877, 10.146, 7.204], [6.521, 11.544, 4.005], [7.254, 7.497, 4.871], [13.545, 5.333, 5.141], [6.974, 9.791, 5.665], [2.442, 12.213, 0.113], [5.092, 4.99, 10.716], [1.859, 13.61, 12.989]], "Sb": [[10.179, 2.936, 5.746], [2.554, 1.366, 1.637], [0.608, 14.224, 6.82], [9.357, 14.098, 6.292], [14.635, 9.238, 0.298], [11.349, 13.844, 4.181], [10.873, 11.751, 10.093], [1.877, 12.125, 8.745], [11.653, 5.574, 10.816], [11.217, 5.469, 6.709], [8.888, 10.179, 11.463], [11.621, 3.505, 2.557], [5.01, 14.143, 7.074], [1.757, 6.285, 2.566], [0.095, 9.91, 8.78], [9.059, 8.291, 9.243], [1.303, 3.088, 6.916], [7.249, 6.016, 7.05], [6.827, 2.993, 11.506], [10.954, 11.839, 14.54], [6.906, 13.562, 9.399], [3.936, 11.279, 3.19], [2.727, 9.276, 11.859], [4.395, 6.015, 6.49], [14.34, 3.025, 3.54], [3.709, 4.217, 8.538], [3.738, 1.109, 10.119], [12.835, 5.493, 0.757], [7.503, 3.878, 5.137], [3.328, 11.801, 6.335], [6.154, 13.634, 13.084], [0.137, 11.929, 1.425], [6.06, 10.864, 9.602], [14.486, 12.669, 11.744], [12.008, 0.68, 9.341], [0.016, 0.21, 2.521], [9.077, 1.902, 8.251], [1.333, 5.618, 9.632]], "Te": [[4.214, 13.823, 1.285], [13.547, 1.707, 6.076], [2.859, 5.055, 12.231], [2.883, 1.424, 5.35], [11.7, 9.974, 1.754], [4.44, 4.803, 2.506], [11.122, 3.123, 12.966], [3.53, 8.578, 4.23], [6.072, 10.917, 13.409], [14.341, 1.407, 10.815], [12.803, 4.13, 8.66], [13.504, 7.145, 3.056], [11.284, 9.651, 6.169], [5.793, 7.538, 10.317], [10.605, 14.165, 11.488], [0.8, 4.27, 0.735], [2.519, 8.027, 0.317], [0.023, 11.005, 4.644], [13.944, 6.439, 12.389], [8.802, 4.35, 9.701], [9.455, 0.418, 0.237], [5.059, 2.349, 14.024], [12.952, 13.179, 7.95], [6.478, 8.28, 1.034], [7.948, 4.303, 0.971], [8.287, 11.53, 2.118], [8.799, 6.656, 12.532], [12.005, 8.12, 9.401], [9.568, 7.059, 3.775], [7.179, 0.673, 3.378], [0.75, 6.644, 6.4], [6.411, 2.251, 7.22]]}}, "notes_on_the_results": {"why_null": "Values of youngs_modulus_gpa, bulk_modulus_gpa and shear_modulus_gpa that aren't known to be sound are left out."}, "run_times": ["melt and quench on a learned NEP in LAMMPS, and an anneal on PET-MAD-S 1.6, 6 runs (97 to 103 atoms): 1,088 to 2,342 s each on 4 vCPUs (AMD EPYC).", "r²SCAN+rVV10 relaxation in our DFT code, 6 runs (97 to 103 atoms): 93 to 171 s each on 8 vCPUs (AMD EPYC).", "r²SCAN optical spectrum and HSE06 levels in our DFT code, 6 runs (97 to 103 atoms): 107 to 277 s each on 16 vCPUs (AMD EPYC, Intel Xeon)."]}